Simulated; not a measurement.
{"formula": "PdScTeO6", "space_group": "P4_2nm", "property": "electric field gradients and quadrupole couplings", "method": {"name": "r²SCAN", "program": "dft", "known_error": "In our tests on 74 crystals, none a known magnet or with a U, 83 quadrupole couplings lay typically 10% from the measured ones, but small ones can be far off, and in four salts with nearly degenerate d orbitals Fe's Mössbauer splittings were mostly 1.6 to 3 times too large."}, "notes": ["The gradients are for atoms at rest. Vzz is the tensor's principal value of largest size. A coupling is the size of eQVzz/h, for the isotope's tabulated quadrupole moment Q (Stone, IAEA, INDC(NDS)-0833, 2021). A site's number counts its element's sites in the structure's order.", "Spin–orbit coupling is left out, which can move the gradients at and beside Te. In our tests it moved some heavy elements' by next to nothing, and Bi's in Bi₂Se₃ by over half.", "The gradients are those of the magnetic state, whose order, uneven filling of the orbitals or slight distortion can give a site a gradient or an asymmetry that the structure's symmetry forbids. Where it makes a site's atoms differ, the largest is given. An NQR line leaves out the hyperfine field of that order, which would split it.", "The remaining notes are on the crystal's structure and ground state.", "Without a U, r²SCAN can turn an insulating oxide or halide with moments into a metal.", "r²SCAN can give a metal moments that are too large, or that the real one lacks, and can choose the wrong order."], "caution": "Some of these results are doubtful; see the notes after them.", "values": {"sites": {"Pd": {"Vzz_1e21_V_per_m2": null}, "Sc": {"Vzz_1e21_V_per_m2": 1.72, "asymmetry": 0.5, "Vzz_axis": "at right angles to c", "isotope": "45Sc", "quadrupole_coupling_size_MHz": 9.14, "highest_NQR_line_MHz": 1.91}, "Te": {"Vzz_1e21_V_per_m2": -3.56, "asymmetry": 0.04}, "O1": {"Vzz_1e21_V_per_m2": -11.6, "asymmetry": 0.89, "isotope": "17O", "quadrupole_coupling_size_MHz": 7.21, "highest_NQR_line_MHz": 1.94}, "O2": {"Vzz_1e21_V_per_m2": 13.7, "asymmetry": 0.76, "isotope": "17O", "quadrupole_coupling_size_MHz": 8.5, "highest_NQR_line_MHz": 2.34}, "O3": {"Vzz_1e21_V_per_m2": 12.9, "asymmetry": 0.72, "isotope": "17O", "quadrupole_coupling_size_MHz": 8.01, "highest_NQR_line_MHz": 2.22}}}, "structure": {"cell": {"a": 4.727, "c": 9.415}, "sites": [["Pd", "2a", 0, 0, 0], ["Sc", "2a", 0, 0, 0.3268], ["Te", "2a", 0, 0, 0.6641], ["O", "4c", 0.188, 0.188, 0.8203], ["O", "4c", 0.1884, 0.1884, 0.5077], ["O", "4c", 0.2101, 0.2101, 0.1671]], "relaxed_in": "r²SCAN", "starting_structure": "a calculated one from the Alexandria database"}, "ground_state": {"method": "r²SCAN", "program": "dft", "energy_above_hull_meV_per_atom": 52, "magnetic_order": "ferromagnetic", "kind_of_order_is_decided_in_this_method": false}, "notes_on_the_results": {"notes": ["In 10²¹ V/m², Vzz comes out as +2.01 (asymmetry 0.65) at Pd. That isn't given as a value, since it's what is left of large parts that cancel, on which our codes have disagreed.", "At Te, O1, O2 and O3, a coarser mesh of k-points may change the gradient by up to a quarter, or by 0.04 × 10²¹ V/m² where it is small.", "Where the asymmetry is near 1, Vzz's sign and axis say little.", "The remaining notes are on the crystal's structure and ground state.", "The magnetic order is undecided, since the lowest states are too close to rank with confidence."]}, "run_times": {"this_property": ["r²SCAN single point with electric field gradients, 2 runs (18 atoms, spin-polarised): 33 s (432 k-points) and 72 s (968 k-points) on 16 vCPUs (AMD EPYC)."]}}